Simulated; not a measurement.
{"formula": "K2TbScTe4", "space_group": "P2/m", "property": "refractive index and optical absorption", "method": {"name": "r²SCAN+rVV10 by independent particles, moved to HSE06's gap, without excitons, local fields, phonons or spin–orbit coupling", "program": "our DFT code", "known_error": "We have no test with 4f electrons held in the core, and in our tests on 54 other crystals with direct gaps over 1.2 eV, it missed the refractive index measured below the gap by 3% on average."}, "notes": ["If p, d or f levels of Te form a band edge, spin–orbit coupling mixes them, which can brighten a weak or forbidden transition, though not one that parity forbids, and can shrink the spread between polarisations. The 4f electrons of Tb are held in the core, so every transition from or to them is missing, and the real crystal can absorb light below these onsets.", "The onsets share the error of HSE06's gap. In our tests on six semiconductors with 4f electrons in the core, HSE06's gap was narrower than the measured one, mostly an edge of absorption, by 0.35 eV on average and by up to 0.6.", "The remaining notes are on the crystal's structure and ground state.", "Tb is calculated as trivalent, with its 4f electrons held in the core, so their moment and levels are left out. Its PAW file is pslibrary's, regenerated with an added f projector that was set by agreement with VASP.", "The gap in r²SCAN+rVV10 is typically 20 to 30% too narrow, by our tests.", "With spin–orbit coupling a gap in r²SCAN+rVV10 is usually too narrow, so it needn't be nearer the real one than the gap without.", "The ground state's values with spin–orbit coupling are our DFT code's without it, plus the changes that VASP finds in r²SCAN, since our DFT code can't add it with our PAW files that hold 4f electrons in the core."], "caution": "Some of these results are doubtful; see the notes after them.", "structure": {"cell": {"a": 7.583, "b": 4.378, "c": 8.47, "beta": 107.34}, "sites": [["K", "1a", 0, 0, 0], ["K", "1e", 0.5, 0.5, 0], ["Tb", "1f", 0, 0.5, 0.5], ["Sc", "1g", 0.5, 0, 0.5], ["Te", "2m", 0.2469, 0, 0.7093], ["Te", "2n", 0.2759, 0.5, 0.2967]], "relaxed_in": "r²SCAN+rVV10", "starting_structure": "a calculated one from the Alexandria database"}, "values": {"refractive_index_at_long_wavelengths": 2.58, "electronic_permittivity": 6.67, "refractive_index_at_589_nm": 3.03, "refractive_index_at_589_nm_by_polarisation": {"perpendicular to the ab plane": 2.68, "along b": 3.17, "along a": 3.2}, "birefringence_at_long_wavelengths": 0.225, "birefringence_at_589_nm": 0.518, "abbe_number": null, "onset_of_direct_absorption_at_1_per_μm_eV": 2.31, "onset_above_band_gap_eV": 0.62, "onset_of_direct_absorption_at_10_per_μm_eV": 2.52, "direct_absorption_at_589_nm_per_μm": 0.32, "efficiency_of_an_ideal_solar_cell_0.5_μm_thick_by_direct_absorption_percent": 13.7}, "ground_state": {"method": "r²SCAN+rVV10", "program": "our DFT code", "energy_above_hull_meV_per_atom": 9, "magnetic_order_without_4f_moments": "none"}, "notes_on_the_results": {"notes": ["Every transition is moved up by 0.45 eV, which makes the least direct gap 1.69 eV, as in HSE06. That is also its band gap, to within 0.02 eV.", "The transition across r²SCAN+rVV10's least direct gap, at Γ, is weak: its Kane energy 2|p|²/m is 0.03 eV, as a mean over polarisations. That is summed over the 2 transitions within about 0.03 eV of the lowest. The first transition at that point whose mean Kane energy is 1 eV or more lies 0.64 eV higher.", "Direct absorption that is under 1 per μm, but can still matter in a thick piece, begins at the least direct gap of 1.69 eV.", "Some polarisation reaches 1 per μm at 2.28 eV, and at 2.68 eV all of them do, a spread of 0.41 eV. The first polarisation lies along b and the last perpendicular to the ab plane, 90° apart.", "Up to 9 eV, the mean ε₂, smoothed by 0.1 eV, has peaks of 9.7 at 3.0 eV, 7.3 at 4.4 eV, 7.3 at 5.3 eV and 7.5 at 6.7 eV.", "Light of 589 nm lies above the direct gap, so the index there is the real part of a complex one, which we haven't tested and which can change fast with the wavelength. The mean index rises by 0.6284 from 656 to 486 nm, for an Abbe number of 3.2, which doesn't count, since the crystal absorbs at or near those wavelengths.", "Sunlight (AM1.5G) offers 23.0 mA/cm² above the band gap of 1.68 eV, of which a film 500 nm thick on a mirror, with no reflection at its front, absorbs 10.9. With only the radiative loss of a perfect absorber with that gap, a film's efficiency would be 13.7%.", "Spin–orbit coupling, which is left out, narrows the least direct gap by an estimated 0.29 eV, and may move the onsets by as much. The absorption at 589 nm could then be much stronger.", "The remaining notes are on the crystal's structure and ground state.", "The ground state's band edges weren't searched for again with spin–orbit coupling, so its gap with that may be too wide."]}, "run_times": {"this_property": ["Our DFT code, HSE06 single point with band energies (8 atoms, 54 k-points, bands at 4 k-points): 87 s on 16 vCPUs (AMD EPYC).", "Our DFT code, r²SCAN+rVV10 single point with independent-particle optics (8 atoms, 72 k-points, 36-point k-mesh for the optics, 109 bands, k·p interpolation between the k-points): 83 s on 4 vCPUs (Intel Xeon).", "Our DFT code, r²SCAN+rVV10 single point with independent-particle optics (8 atoms, 72 k-points, 1 k-point for the optics, 24 empty bands): 43 s on 4 vCPUs (Intel Xeon).", "Together these used 32 vCPU-minutes."]}}